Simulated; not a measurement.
{"material": "an amorphous solid of 64.5% SiO₂, 35.5% Na₂O by moles", "nominal_atomic_percent": {"Na": 23.67, "O": 54.83, "Si": 21.5}, "how_its_cells_were_made": "The learned potential PET-MAD-S 1.6 cooled 6 melts of about 102 atoms (starting temperature 3400 to 4300 K) at 75 to 96 K/ps, with its pressure corrected to DFT's, to 45% of their starting temperature, and then to 300 K in a few ps. VASP, in r²SCAN+rVV10 without spin, then relaxed each glass's atoms and volume at 0 K. Springs kept the hot anions from pairing. So fast a quench leaves more disorder than a real glass has, and the composition may really crystallise or unmix.", "cell": "Number 4 of 6. One cell's values scatter about the glass's.", "atoms_in_the_cell": {"Na": 24, "O": 56, "Si": 22}, "structure": {"method": "A learned potential's quench, last relaxed in r²SCAN+rVV10 by our DFT code.", "cubic_cell_side_angstrom": 11.333, "positions_angstrom": {"Na": [[6.17, 5.8, 2.56], [7.89, 3.41, 3.62], [5.85, 1.51, 6.13], [2.73, 5.94, 8.04], [11.01, 2.96, 4.95], [4.29, 7.76, 11.13], [4.77, 2.53, 3.1], [7.96, 10.73, 7.08], [0.87, 9.65, 0.69], [8.45, 3.66, 6.43], [0.9, 8.41, 6.42], [10.68, 4.62, 2.2], [2.68, 2.89, 6.23], [1.98, 2.52, 2.08], [9.12, 7.38, 8.09], [4.58, 0.49, 9.15], [4.73, 4.09, 0.37], [11.1, 5.01, 7.48], [3.4, 0.3, 0.4], [9.54, 7.18, 11.13], [11.19, 8.46, 3.3], [9.21, 10.57, 10.31], [6.11, 7.26, 7.82], [1.33, 0.12, 8.55]], "O": [[7.73, 6.87, 9.81], [0.64, 2.7, 0.03], [9.63, 4.79, 4.13], [3.99, 7.7, 8.65], [3.82, 9.94, 10.15], [6.05, 2.23, 8.6], [8.56, 2.57, 8.59], [2.76, 10.5, 5.08], [11.25, 7.48, 1.33], [10.7, 1.26, 9.51], [10.63, 3.89, 9.47], [2.25, 6.9, 5.48], [3.87, 10.18, 7.52], [6.63, 4.93, 4.54], [1.19, 4.5, 5.8], [4.37, 9.86, 3.07], [7.93, 1.36, 5.22], [9.06, 2.86, 1.56], [6.48, 3.38, 1.76], [5.36, 10.68, 5.39], [10.38, 0.73, 0.73], [11.15, 6.77, 5.0], [3.93, 6.58, 3.51], [6.58, 8.72, 4.03], [7.63, 8.53, 6.59], [1.91, 4.12, 9.54], [3.75, 2.38, 10.57], [6.19, 4.65, 9.71], [1.51, 7.61, 10.55], [9.23, 0.6, 2.99], [10.62, 8.89, 9.76], [2.62, 1.81, 8.2], [9.21, 5.79, 6.56], [7.53, 0.14, 9.14], [8.08, 4.78, 0.13], [3.49, 4.24, 2.22], [0.39, 7.01, 8.19], [6.33, 4.34, 7.08], [7.45, 2.16, 10.92], [4.07, 3.96, 8.37], [11.25, 2.33, 2.82], [5.85, 6.26, 0.39], [4.7, 3.2, 5.32], [1.66, 9.78, 2.77], [3.12, 0.79, 2.84], [8.82, 7.44, 4.4], [6.75, 11.24, 3.29], [1.73, 9.21, 8.53], [10.69, 2.62, 7.12], [1.34, 0.14, 10.86], [1.46, 5.54, 3.35], [2.54, 6.55, 1.24], [4.57, 5.83, 6.0], [0.45, 5.29, 0.1], [4.3, 8.38, 5.61], [8.64, 10.12, 4.79]], "Si": [[9.56, 6.09, 5.05], [10.19, 2.55, 8.59], [7.43, 1.7, 9.37], [1.14, 5.8, 4.93], [3.83, 6.93, 5.1], [0.62, 8.17, 9.25], [0.18, 1.17, 10.96], [0.59, 4.03, 10.44], [2.91, 5.65, 2.57], [1.08, 6.77, 0.54], [5.67, 3.83, 8.46], [6.96, 5.78, 10.68], [3.41, 9.17, 8.82], [8.15, 0.23, 4.13], [3.07, 2.92, 9.25], [10.05, 1.65, 2.07], [4.01, 9.93, 5.94], [5.75, 10.1, 3.85], [2.86, 10.63, 3.35], [5.55, 4.52, 5.59], [7.69, 3.3, 0.75], [7.9, 8.62, 5.04]]}}, "density": {"method": "The volume that VASP's r²SCAN+rVV10 gave after the learned potential's quench.", "known_error": "It was 4% from the measured density (root mean square) in 45 oxide glasses and dense films.", "g_per_cm3": 2.36}, "thermal_conductivity": {"method": "Calculated by the harmonic theory of Allen and Feldman, in r²SCAN+rVV10 without spin, by our plane-wave PAW DFT code. That relaxed the cell's atoms again at its volume, to 0.003 eV/Å, and found its force constants by perturbation theory, at 500 eV and Γ. They were interpolated to 4×4×4 wavevectors, with the long-ranged forces of the Born charges. A mode's diffusivity sums its couplings to the others by the heat flux, and we gave that sum's delta function a Gaussian's standard deviation of 1.1 meV, which is four spacings of the lower half of the modes. The modes have Bose–Einstein statistics, and the structure is frozen at every temperature. Anharmonicity, the long free paths of sound waves, any electrons' heat and a film's interfaces are left out.", "known_error": "It usually reads low, and it failed its check on films. For about 55 bulk oxide glasses at room temperature, it gave a median 0.8 of the measured value, and 0.65 to 1.1 for eight in ten. About a quarter of those were measured as diffusivities, which we multiplied by our own heat capacities. For 19 oxide and nitride films the median was 0.8 too, but that range was 0.5 to 1.6, and it predicted the changes between one laboratory's films no better than assuming none. In–Zn and In–Ga–Zn oxides read 0.45 to 0.75, and no oxide of Hf or Zr could be checked. Other temperatures are nearly unchecked, and the cold values can be much lower still, as Si₃N₄'s was at 100 K.", "at_300_k_w_per_m_k": 0.714, "along_x_y_and_z_at_300_k_w_per_m_k": [0.763, 0.616, 0.762], "by_temperature_w_per_m_k": {"100 K": 0.423, "150 K": 0.547, "200 K": 0.624, "250 K": 0.676, "300 K": 0.714, "400 K": 0.765, "500 K": 0.796, "600 K": 0.817}}, "dielectric_response": {"method": "Perturbation theory in r²SCAN+rVV10 by our DFT code, on a shifted 2×2×2 mesh, with the ions' part from the harmonic modes at Γ. One soft mode can dominate that part in a cell.", "known_error": "These weren't themselves checked against measurements. In 356 oxide cells both constants were a median 2% above those of a method in VASP, whose static constant erred by about 25% against measured oxides. That one was 1.6 to 1.8 times too high for five of nine films with much La or Zr, and only 0.4 to 0.6 of the four highest measured constants, those of Nb₂O₅, SrTa₂O₆, LaLuO₃ and a bismuth borate.", "electronic_dielectric_constant": 2.21, "static_dielectric_constant": 6.09, "mean_born_charges_e": {"Na": 1.04, "O": -1.58, "Si": 2.89}}, "run_times": ["r²SCAN+rVV10 relaxation, perturbation theory with a field and Allen–Feldman sums in our DFT code (102 atoms): 525 s on 16 vCPUs (AMD EPYC)."]}